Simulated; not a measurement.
{"material": "amorphous Si₈₂P₁₈ oxide", "family": "silicate glasses and oxynitrides", "design": {"base": "Si", "second": "P", "second_percent": 18, "third": null, "third_percent": 0, "fourth": null, "fourth_percent": 0, "nitrogen": 0}, "nominal_atomic_percent": {"O": 67.64, "P": 5.83, "Si": 26.54}, "method": "The learned potential PET-MAD-S 1.6 cooled 6 melts of about 102 atoms (starting temperature 4400 to 4500 K) at 98 to 99 K/ps, with its pressure corrected to DFT's, to 45% of their starting temperature, and then to 300 K in a few ps. r²SCAN+rVV10 then relaxed each glass's atoms and volume at 0 K. Springs kept the hot anions from pairing. So fast a quench leaves more disorder than a real glass has, and the composition may really crystallise or unmix. VASP then calculated the cells in r²SCAN+rVV10 at one k-point, without spin. A cell counts as relaxed if no force is over 0.15 eV/Å. A learned potential proposes how the ions follow a strain or a field, and directions in which it slides are pinned. That can leave one cell's modulus a fifth too high. The moduli are Voigt's averages, an upper bound. Neighbours are counted within 1.32 times the cation's usual distance to its three nearest anions, and their means are over the cations. The mean bond length averages each kind of bond's median. The formation energy is from the elements' crystals and molecules, whose runs had their own cutoff and k-meshes, with no correction. The electrons' responses are plain r²SCAN's. The spectrum is of independent electrons on a finer mesh, with the empty bands raised by HSE06's shift. Tauc's line is fitted where α is 30,000 to 200,000 per cm, and no gap is given where it ends well below the cells' lowest transitions. The index is at 633 nm, from ε∞ in a finite field, with that spectrum's dispersion.", "check_against_measurements": {"summary": "Against measurements on dense films and bulk glasses of oxides and oxynitrides, this method's mean error, and its root-mean-square error in a change, were: density 1% low and 5% (45 cases); Young's modulus 18% low and 21% (29 cases); index 1% high and 3% (34 cases); dielectric constant κ 3% low and 37% (76 cases); Tauc gap 13% low and 23% (31 cases, and 1 with no value). Over amorphous materials of all sorts, they were 1% high and 2% for 50 bond lengths, and 1% high and 13% for 53 coordination numbers. No formation energy or thermal conductivity was compared.", "properties": {"density": {"bar": "met", "least_change_taken_as_resolved": "12%"}, "Young's modulus": {"bar": "missed, with an error in a change of 21% (23% among films), against a bar of 11% and 64% for predicting no change", "least_change_taken_as_resolved": "26%"}, "refractive index": {"bar": "missed, with an error in a change of 4.1% among films, against a bar of 3.5% and 19% for predicting no change", "least_change_taken_as_resolved": "7%"}, "dielectric constant κ": {"bar": "missed, with an error in a change of 37% (45% among films), against a bar of 15% and 90% for predicting no change", "least_change_taken_as_resolved": "57%"}, "Tauc gap": {"bar": "missed, with an error in a change of 23%, against a bar of 9% and 39% for predicting no change", "least_change_taken_as_resolved": "26%"}, "mean bond length": {"bar": "missed, with an error in a change of 2.7% among films, against a bar of 2% and 22% for predicting no change", "least_change_taken_as_resolved": "4%"}, "mean coordination number": {"bar": "missed, with an error in a change of 13% (15% among films), against a bar of 10% and 69% for predicting no change", "least_change_taken_as_resolved": "17%"}}}, "density_g_per_cm3": {"mean": 2.31, "standard_error": 0.031, "cells": 6}, "youngs_modulus_gpa": {"mean": 62.289, "standard_error": 3.444, "cells": 6}, "refractive_index": {"mean": 1.483, "standard_error": 0.009, "cells": 4}, "static_dielectric_constant": {"mean": 4.058, "standard_error": 0.072, "cells": 4}, "tauc_gap_ev": {"mean": 7.848, "standard_error": 0.088, "cells": 4}, "mean_coordination": {"mean": 4.025, "standard_error": 0.014, "cells": 6}, "mean_bond_length_angstrom": {"mean": 1.609, "standard_error": 0.002, "cells": 6}, "formation_energy_ev_per_atom": {"mean": -2.811, "standard_error": 0.006, "cells": 6}, "reuss_lower_bound_on_youngs_modulus_gpa": 51.626, "neighbours": {"O": {"P": {"number": 0.345, "median_distance_angstrom": 1.554}, "Si": {"number": 1.58, "median_distance_angstrom": 1.621}}, "P": {"O": {"number": 3.972, "median_distance_angstrom": 1.554}}, "Si": {"O": {"number": 4.037, "median_distance_angstrom": 1.621}}}, "spectrum": {"note": "Near and below the gap it includes the defect states that so fast a quench leaves.", "photon_energy_ev": [6.8, 7.3, 7.8, 8.3, 8.8, 9.3, 9.8, 10.3, 10.8], "epsilon_2": [0.007, 0.021, 0.047, 0.083, 0.174, 0.354, 0.669, 1.03, 1.451]}, "notes_on_the_results": {"remarks": ["HSE06's highest filled and lowest empty levels at Γ, which may be a defect's, lie 6.64, 6.23, 6.23, 5.70 eV apart in the cells. It puts the six levels on each side of the gap 1.14 eV further apart, on average, than r²SCAN does.", "Tauc's line is fitted to the cells' mean r²SCAN spectrum of independent electrons, raised by that much, where α is 30,000 to 200,000 cm⁻¹. α first reaches 10,000 cm⁻¹ at 7.75 eV and 100,000 cm⁻¹ at 9.35 eV.", "The cells' own indices are 1.505, 1.479, 1.461, 1.488, and those cells' mean density is 2.325 g/cm³."]}, "run_times": ["melt and quench on the learned potential PET-MAD-S 1.6, 6 runs (102 atoms): 7,187 to 7,778 s each on 4 vCPUs (AMD EPYC).", "r²SCAN+rVV10 relaxation in VASP, 6 runs (102 atoms): 231 to 1,124 s each on 16 vCPUs (AMD EPYC, Intel Xeon).", "r²SCAN response to a field in VASP, 4 runs (102 atoms): 877 to 1,546 s each on 16 vCPUs (AMD EPYC, Intel Xeon).", "r²SCAN+rVV10 force constants in VASP, 4 runs (102 atoms): 403 to 863 s each on 16 vCPUs (AMD EPYC, Intel Xeon).", "r²SCAN+rVV10 elastic constants in VASP, 6 runs (102 atoms): 722 to 1,436 s each on 16 vCPUs (AMD EPYC, Intel Xeon).", "HSE06 levels in VASP, 4 runs (102 atoms): 115 to 156 s each on 16 vCPUs (AMD EPYC, Intel Xeon).", "r²SCAN optical spectrum in VASP, 4 runs (102 atoms): 301 to 840 s each on 16 vCPUs (AMD EPYC, Intel Xeon).", "r²SCAN response to a field in VASP (again, by damped steps, as the Born charges had missed their sum rule), 2 runs (102 atoms): 1,224 to 1,338 s each on 16 vCPUs (Intel Xeon)."]}